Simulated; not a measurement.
{"formula": "TmPaGe2O8", "space_group": "I-4m2", "property": "refractive index and optical absorption", "method": {"name": "r²SCAN by independent particles, moved to HSE06's gap, without excitons, local fields, phonons or spin–orbit coupling", "program": "our DFT code", "known_error": "We have no test with 4f electrons held in the core, and in our tests on 54 other crystals with direct gaps over 1.2 eV, it missed the refractive index measured below the gap by 3% on average."}, "notes": ["The onsets share the error of HSE06's gap. In our three tests on gaps that end in an empty f level, HSE06 without spin–orbit coupling lay 0 to 1.1 eV above the measured optical gap.", "Coordinates of k are in the reciprocal axes of the conventional cell.", "The remaining notes are on the crystal's structure and ground state.", "Few compounds of Pa have been made, so a missing competing phase is likelier than usual.", "Tm is calculated as trivalent, with its 4f electrons held in the core, so their moment and levels are left out. Its PAW file is pslibrary's, regenerated with an added f projector that was set by agreement with VASP.", "Tm's empty 4f level may really lie below the conduction band, and narrow the gap.", "Where empty 5f levels set the gap, that in r²SCAN can be far narrower than a hybrid functional's, and we haven't tested it against measurement.", "With spin–orbit coupling a gap in r²SCAN is usually too narrow, so it needn't be nearer the real one than the gap without.", "The ground state's values with spin–orbit coupling are our DFT code's without it, plus the changes that VASP finds in r²SCAN, since our DFT code can't add it with our PAW files that hold 4f electrons in the core."], "caution": "Some of these results are doubtful; see the notes after them.", "structure": {"cell": {"a": 6.971, "c": 6.396}, "sites": [["Tm", "2a", 0, 0, 0], ["Pa", "2c", 0, 0.5, 0.25], ["Ge", "2b", 0, 0, 0.5], ["Ge", "2d", 0, 0.5, 0.75], ["O", "8i", 0.1868, 0, 0.6823], ["O", "8i", 0.3158, 0, 0.0638]], "relaxed_in": "r²SCAN", "starting_structure": "a calculated one from the Alexandria database"}, "values": {"refractive_index_at_long_wavelengths": 1.92, "electronic_permittivity": 3.7, "refractive_index_at_589_nm": 1.96, "refractive_index_at_589_nm_by_polarisation": {"across c": 1.93, "along c": 2.02}, "birefringence_at_long_wavelengths": 0.079, "birefringence_at_589_nm": 0.085, "abbe_number": 35, "onset_of_direct_absorption_at_1_per_μm_eV": 5.05, "onset_above_band_gap_eV": 0.01, "onset_of_direct_absorption_at_10_per_μm_eV": 5.13, "direct_absorption_at_589_nm_per_μm": 0, "efficiency_of_an_ideal_solar_cell_0.5_μm_thick_by_direct_absorption_percent": 0.0}, "ground_state": {"method": "r²SCAN", "program": "our DFT code", "energy_above_hull_meV_per_atom": 23, "magnetic_order_without_4f_moments": "none"}, "notes_on_the_results": {"notes": ["Every transition is moved up by 1.42 eV, which makes the least direct gap 5.04 eV, as in HSE06. That is also its band gap.", "The transition across r²SCAN's least direct gap, at the zone-boundary point k = (0.5, 0, 0.5), is weak: its Kane energy 2|p|²/m is 0.13 eV, as a mean over polarisations (0.20 across c and 0.00 along c). That is summed over the 2 transitions within about 0.03 eV of the lowest. No transition at that point up to 3.0 eV higher has a mean Kane energy of 1 eV. But absorption is strong just above that gap, so the transition across the least direct gap doesn't describe the edge.", "Up to 12 eV, the mean ε₂, smoothed by 0.1 eV, has peaks of 3.5 at 5.9 eV and 4.4 at 10.7 eV.", "If p, d or f levels of Pa form a band edge, spin–orbit coupling mixes them, which can brighten a weak or forbidden transition, though not one that parity forbids. The 4f electrons of Tm are held in the core, so every transition from or to them is missing, and the real crystal can absorb light below these onsets. r²SCAN misplaces the f levels of Pa, so the transitions from or to them are unreliable.", "Spin–orbit coupling, which is left out, narrows the least direct gap by an estimated 0.41 eV, and may move the onsets by as much.", "The remaining notes are on the crystal's structure and ground state.", "The ground state's band edges weren't searched for again with spin–orbit coupling, so its gap with that may be too wide."]}, "run_times": {"this_property": ["Our DFT code, HSE06 single point with band energies (12 atoms, 32 k-points, bands at 1 k-point): 33 s on 16 vCPUs (Intel Xeon).", "Our DFT code, r²SCAN single point with independent-particle optics (12 atoms, 5×5×5 k-mesh, 102 bands, k·p interpolation between the k-points): 47 s on 4 vCPUs (Intel Xeon).", "Our DFT code, r²SCAN single point with independent-particle optics (12 atoms, 5×5×5 k-mesh, 1 k-point for the optics, 38 empty bands): 32 s on 4 vCPUs (Intel Xeon).", "Together these used 14 vCPU-minutes."]}}